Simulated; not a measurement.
{"material": "amorphous Tm₂O₃ on InP", "family": "amorphous insulators on silicon, germanium and other cubic channels", "design": {"channel": "InP", "host": "Tm", "guest": null, "share": 0.4, "nitrogen": 0}, "what": "one periodic stack of amorphous Tm₂O₃ and InP(001), with two interfaces", "formula": "In48Tm54O93P40", "method": "A stack is periodic, with two abrupt interfaces on InP(001), and has no native oxide, interlayer, hydrogen or fixed charge. Both of the channel's faces end in In. The insulator has just enough extra anions to take the electrons of the faces' cut bonds. The insulator was melted and quenched between the faces by the learned potential PET-MAD, with every mass set to 25 u, under restraints that keep the channel whole, its back bonds free of anions, the anions apart and the film unpolarised. Then r²SCAN relaxed it for up to about eight steps at one k-point, with the channel's inner planes held, and lined up the two sides by the potentials at their atoms. The insulator's edges are medians over 6 cells of the glass alone, which PET-MAD quenched and r²SCAN relaxed. They are from PBE0 with 1/ε∞ of exact exchange, in one snapshot of PET-MAD's zero-point and 300 K vibrations. The channel's edges are HSE06's at r²SCAN's lattice, with the valence edge raised as spin–orbit coupling raises r²SCAN's. The code is our DFT code, but for the channel's lattice and spin–orbit shift and the glass's ε∞, which are VASP's.", "check_against_measurements": {"summary": "This method failed its check, against internal photoemission from one group on 12 channels and photoemission from seven groups on silicon. Between channels, a change in the insulator's conduction edge over the channel's valence edge was 0.68 eV off (root mean square), where 0.5 was allowed and predicting no change gives 0.70. A change of insulator was 0.69 eV off for electrons, against 0.64, and 0.87 for holes, against 0.92. Without silica, both were about twice as far off as predicting no change. Against internal photoemission, the conduction edges of insulators other than silica lay 0.5 eV too low on silicon, on average, and 0.5 eV too high on germanium. Barriers for holes were 0.7 eV too high on average, and Al₂O₃'s and HfO₂'s on silicon 0.9 to 2.3 eV too high. Nine of the alloy channels weren't compared, SiGe among them. The channel's gap, which the barrier for electrons subtracts, is unchecked, as are the density, the permittivity and the bonds.", "properties": {}}, "known_limit": "Where our DFT code holds a lanthanide's 4f shell in the core, it uses pslibrary's PAW files with an added f projector. That projector was set by agreement with VASP, so a repeat in VASP isn't wholly independent.", "caveats": ["The potential feels no long-range field, and it sets where the ions near the interface end up, and so the interface's dipole. Melting eight pairs again in r²SCAN moved their mean barriers by up to 0.7 eV, and the standard errors leave that out.", "A stack has a gap if r²SCAN gives it over 0.3 eV at its one k-point. The others are averaged in, and the mean is unsound if they are the majority.", "The learned potential treated Tm as Lu. DFT has Tm with its 4f shell in the core, so the edges leave out any 4f levels.", "By our own rule, a cell is partly crystallised if its cations' strongest Bragg peak is over half a perfect crystal's. Glassy ones have 0.15 to 0.4 of it, and some lie between.", "The hybrid's gaps of these glasses can miss those of real films by about 2 eV either way. Silica's is 9.9 eV against a measured 8.9 (Afanas'ev and Stesmans, 2000)."], "this_stack": {"electron_barrier_ev": 2.492, "hole_barrier_ev": 1.835, "r2scan_gap_at_one_k_point_ev": 1.837}, "mean_of_all_stacks": {"electron_barrier_ev": 2.398, "hole_barrier_ev": 1.93, "percent_with_a_gap": 100.0}, "partly_crystallised": false, "strongest_bragg_peak_of_the_cations": 0.253, "mean_atom_of_the_channel_faces": {"bonds_to_insulator_anions": 2.188, "bonds_to_insulator_cations": 0.188, "bonds_along_the_face": 0.0, "share_with_under_four_bonds": 0.0}, "largest_force_left_ev_angstrom": 0.179, "quench_ps": 14.4, "structure_from_learned_potential": {"lattice_angstrom": [[11.81, 0.0, 0.0], [0.0, 11.81, 0.0], [0.0, 0.0, 31.406]], "sites_fractional": [["In", 0.0372, 0.0449, 0.4674], ["In", 0.2619, 0.2729, 0.4642], ["In", 0.0012, 0.5223, 0.4723], ["In", 0.2581, 0.7239, 0.473], ["In", 0.49, 0.0077, 0.4665], ["In", 0.7394, 0.2008, 0.4701], ["In", 0.4944, 0.4731, 0.4718], ["In", 0.744, 0.7433, 0.4691], ["P", 0.1161, 0.3866, 0.424], ["P", 0.375, 0.1336, 0.4188], ["P", 0.136, 0.873, 0.4296], ["P", 0.3866, 0.6136, 0.4237], ["P", 0.6347, 0.3616, 0.4269], ["P", 0.8818, 0.1182, 0.419], ["P", 0.6178, 0.8733, 0.4248], ["P", 0.8726, 0.6305, 0.4207], ["In", 0.001, 0.2547, 0.3752], ["In", 0.2496, 0.9983, 0.3761], ["In", 0.0054, 0.7579, 0.3771], ["In", 0.2492, 0.5009, 0.3758], ["In", 0.5059, 0.2547, 0.3746], ["In", 0.7479, 0.995, 0.3752], ["In", 0.4991, 0.7475, 0.3755], ["In", 0.7491, 0.4963, 0.3768], ["P", 0.125, 0.125, 0.329], ["P", 0.375, 0.375, 0.329], ["P", 0.125, 0.625, 0.329], ["P", 0.375, 0.875, 0.329], ["P", 0.625, 0.125, 0.329], ["P", 0.875, 0.375, 0.329], ["P", 0.625, 0.625, 0.329], ["P", 0.875, 0.875, 0.329], ["In", 0.0, 0.0, 0.282], ["In", 0.25, 0.25, 0.282], ["In", 0.0, 0.5, 0.282], ["In", 0.25, 0.75, 0.282], ["In", 0.5, 0.0, 0.282], ["In", 0.75, 0.25, 0.282], ["In", 0.5, 0.5, 0.282], ["In", 0.75, 0.75, 0.282], ["P", 0.125, 0.375, 0.235], ["P", 0.375, 0.125, 0.235], ["P", 0.125, 0.875, 0.235], ["P", 0.375, 0.625, 0.235], ["P", 0.625, 0.375, 0.235], ["P", 0.875, 0.125, 0.235], ["P", 0.625, 0.875, 0.235], ["P", 0.875, 0.625, 0.235], ["In", 0.0, 0.25, 0.188], ["In", 0.25, 0.0, 0.188], ["In", 0.0, 0.75, 0.188], ["In", 0.25, 0.5, 0.188], ["In", 0.5, 0.25, 0.188], ["In", 0.75, 0.0, 0.188], ["In", 0.5, 0.75, 0.188], ["In", 0.75, 0.5, 0.188], ["P", 0.125, 0.125, 0.141], ["P", 0.375, 0.375, 0.141], ["P", 0.125, 0.625, 0.141], ["P", 0.375, 0.875, 0.141], ["P", 0.625, 0.125, 0.141], ["P", 0.875, 0.375, 0.141], ["P", 0.625, 0.625, 0.141], ["P", 0.875, 0.875, 0.141], ["In", 0.0014, 0.9974, 0.0939], ["In", 0.2525, 0.2459, 0.0948], ["In", 0.004, 0.4974, 0.0951], ["In", 0.2491, 0.7496, 0.092], ["In", 0.5048, 0.9953, 0.0929], ["In", 0.7509, 0.2487, 0.0921], ["In", 0.5071, 0.4917, 0.0934], ["In", 0.751, 0.7518, 0.0938], ["P", 0.1375, 0.3806, 0.0484], ["P", 0.3596, 0.1048, 0.0478], ["P", 0.1143, 0.8659, 0.0444], ["P", 0.3801, 0.6171, 0.0446], ["P", 0.6292, 0.3716, 0.0424], ["P", 0.8826, 0.1242, 0.0446], ["P", 0.6462, 0.889, 0.043], ["P", 0.8729, 0.6166, 0.0497], ["In", 0.0132, 0.2541, 0.0023], ["In", 0.2104, 0.011, 0.9952], ["In", 0.9883, 0.7316, 0.9962], ["In", 0.2809, 0.4723, 0.9966], ["In", 0.4874, 0.2355, 0.0074], ["In", 0.7937, 0.9977, 0.9852], ["In", 0.5189, 0.7467, 0.0074], ["In", 0.7555, 0.5164, 0.9913], ["Tm", 0.5491, 0.0359, 0.8093], ["O", 0.1458, 0.0738, 0.8445], ["O", 0.6824, 0.9116, 0.9285], ["Tm", 0.3065, 0.9968, 0.7323], ["Tm", 0.0259, 0.5827, 0.7288], ["Tm", 0.7274, 0.8963, 0.5538], ["O", 0.1877, 0.93, 0.9376], ["Tm", 0.2377, 0.4828, 0.6587], ["Tm", 0.1482, 0.7054, 0.8152], ["O", 0.6364, 0.6935, 0.7065], ["Tm", 0.2637, 0.9477, 0.8366], ["Tm", 0.7497, 0.2493, 0.8165], ["O", 0.3356, 0.3891, 0.8087], ["O", 0.1696, 0.3346, 0.8689], ["Tm", 0.0425, 0.8847, 0.73], ["O", 0.5357, 0.8508, 0.7983], ["Tm", 0.5289, 0.4818, 0.6741], ["O", 0.7407, 0.0634, 0.8169], ["Tm", 0.2842, 0.4918, 0.8657], ["O", 0.4136, 0.8337, 0.9656], ["Tm", 0.0239, 0.3846, 0.8272], ["O", 0.3917, 0.0134, 0.5221], ["Tm", 0.4739, 0.7138, 0.8381], ["Tm", 0.0658, 0.7408, 0.6386], ["O", 0.1751, 0.8743, 0.6804], ["Tm", 0.1114, 0.0332, 0.6479], ["Tm", 0.367, 0.1857, 0.6437], ["O", 0.3094, 0.6335, 0.8108], ["O", 0.7809, 0.0368, 0.5964], ["O", 0.2421, 0.3048, 0.6646], ["O", 0.9227, 0.9661, 0.772], ["Tm", 0.2572, 0.2176, 0.8259], ["Tm", 0.5211, 0.1063, 0.5575], ["O", 0.4323, 0.879, 0.6992], ["O", 0.5145, 0.5794, 0.7926], ["Tm", 0.9855, 0.1027, 0.8163], ["O", 0.1534, 0.1591, 0.494], ["O", 0.7124, 0.22, 0.6979], ["Tm", 0.5445, 0.9245, 0.6405], ["Tm", 0.5198, 0.2271, 0.9016], ["O", 0.6441, 0.6428, 0.8782], ["O", 0.9049, 0.4586, 0.8753], ["O", 0.8796, 0.7284, 0.8719], ["O", 0.0104, 0.9073, 0.6112], ["O", 0.1081, 0.4987, 0.611], ["O", 0.8306, 0.2932, 0.6055], ["Tm", 0.3387, 0.8673, 0.5692], ["O", 0.8632, 0.2141, 0.7644], ["O", 0.1027, 0.2478, 0.7882], ["Tm", 0.0293, 0.8736, 0.9082], ["O", 0.3682, 0.2129, 0.5725], ["O", 0.5606, 0.0579, 0.8759], ["O", 0.9835, 0.3136, 0.6859], ["O", 0.8712, 0.508, 0.5164], ["Tm", 0.5051, 0.9576, 0.9274], ["O", 0.1802, 0.4594, 0.7312], ["Tm", 0.7544, 0.6229, 0.6567], ["Tm", 0.2836, 0.773, 0.923], ["O", 0.393, 0.6251, 0.8977], ["Tm", 0.0288, 0.5325, 0.9204], ["O", 0.6299, 0.0824, 0.4996], ["Tm", 0.9559, 0.4183, 0.6306], ["Tm", 0.4484, 0.3758, 0.5686], ["O", 0.5665, 0.2272, 0.7975], ["O", 0.6323, 0.6484, 0.9687], ["O", 0.1629, 0.0909, 0.7117], ["O", 0.3959, 0.8637, 0.8771], ["O", 0.3467, 0.1913, 0.8867], ["O", 0.3813, 0.3393, 0.9682], ["Tm", 0.5233, 0.6541, 0.57], ["O", 0.9131, 0.2412, 0.8518], ["O", 0.698, 0.4246, 0.9378], ["O", 0.1407, 0.6085, 0.4992], ["O", 0.8627, 0.8061, 0.5147], ["O", 0.612, 0.0396, 0.7451], ["O", 0.1441, 0.1646, 0.9712], ["Tm", 0.1315, 0.2727, 0.7196], ["O", 0.7752, 0.7768, 0.605], ["O", 0.0197, 0.694, 0.5728], ["O", 0.694, 0.2362, 0.8803], ["O", 0.5586, 0.9256, 0.5715], ["O", 0.9738, 0.3692, 0.9546], ["O", 0.8966, 0.8588, 0.9599], ["Tm", 0.5529, 0.5336, 0.9192], ["O", 0.2082, 0.4686, 0.9356], ["O", 0.2876, 0.023, 0.6158], ["O", 0.6008, 0.5732, 0.6223], ["O", 0.5622, 0.4952, 0.5332], ["Tm", 0.2334, 0.2738, 0.9285], ["O", 0.3544, 0.7136, 0.5308], ["O", 0.3606, 0.0636, 0.7962], ["O", 0.663, 0.7192, 0.5291], ["O", 0.7072, 0.4362, 0.8049], ["Tm", 0.7527, 0.3936, 0.5532], ["O", 0.1601, 0.8115, 0.8661], ["Tm", 0.3444, 0.5141, 0.757], ["O", 0.6923, 0.9255, 0.6808], ["O", 0.2039, 0.8766, 0.777], ["Tm", 0.6703, 0.2213, 0.631], ["O", 0.9417, 0.0209, 0.6876], ["Tm", 0.5446, 0.2175, 0.7289], ["Tm", 0.3201, 0.7499, 0.6684], ["Tm", 0.8448, 0.3643, 0.7234], ["Tm", 0.9084, 0.1481, 0.5688], ["O", 0.4905, 0.3991, 0.7384], ["Tm", 0.0231, 0.8657, 0.5465], ["Tm", 0.8361, 0.3092, 0.9147], ["O", 0.6098, 0.2742, 0.5664], ["Tm", 0.7908, 0.5731, 0.8449], ["Tm", 0.6651, 0.5782, 0.7567], ["O", 0.9461, 0.0192, 0.5231], ["Tm", 0.8746, 0.8255, 0.813], ["O", 0.8333, 0.2575, 0.5202], ["O", 0.9118, 0.5323, 0.6814], ["O", 0.3788, 0.5784, 0.6911], ["O", 0.7661, 0.6903, 0.7927], ["O", 0.3484, 0.5113, 0.5959], ["Tm", 0.7525, 0.0505, 0.8854], ["O", 0.9176, 0.962, 0.8634], ["O", 0.0779, 0.1451, 0.5932], ["Tm", 0.2025, 0.6011, 0.5656], ["O", 0.0079, 0.7339, 0.7738], ["Tm", 0.7633, 0.7428, 0.9263], ["O", 0.4862, 0.4049, 0.8784], ["O", 0.5356, 0.0992, 0.627], ["O", 0.1125, 0.5538, 0.8527], ["O", 0.3733, 0.3685, 0.5014], ["O", 0.0969, 0.7044, 0.9426], ["O", 0.4026, 0.1347, 0.7066], ["O", 0.8286, 0.1276, 0.9406], ["Tm", 0.7966, 0.0699, 0.7325], ["O", 0.5079, 0.3229, 0.6443], ["O", 0.8208, 0.5213, 0.6016], ["O", 0.8773, 0.6132, 0.9523], ["O", 0.5251, 0.1237, 0.9577], ["Tm", 0.224, 0.102, 0.5538], ["Tm", 0.8486, 0.9107, 0.6474], ["Tm", 0.5218, 0.3987, 0.8115], ["O", 0.1579, 0.6448, 0.6851], ["Tm", 0.5867, 0.854, 0.7329], ["O", 0.1862, 0.9229, 0.5378], ["O", 0.4479, 0.7786, 0.618], ["O", 0.2295, 0.7438, 0.6068], ["Tm", 0.8506, 0.6531, 0.5571], ["O", 0.7014, 0.4744, 0.7006], ["O", 0.9414, 0.4624, 0.7714], ["O", 0.9354, 0.7762, 0.6854]]}, "structure_after_r2scan": {"lattice_angstrom": [[11.81, 0.0, 0.0], [0.0, 11.81, 0.0], [0.0, 0.0, 31.406]], "sites_fractional": [["In", 0.0378, 0.0415, 0.4753], ["In", 0.2552, 0.2764, 0.4639], ["In", 0.9937, 0.523, 0.4715], ["In", 0.2493, 0.7213, 0.4703], ["In", 0.4877, 0.013, 0.4701], ["In", 0.741, 0.2013, 0.4719], ["In", 0.4909, 0.4728, 0.4723], ["In", 0.7365, 0.7563, 0.4665], ["P", 0.1112, 0.3887, 0.423], ["P", 0.3721, 0.1357, 0.4205], ["P", 0.1317, 0.8753, 0.43], ["P", 0.3852, 0.6132, 0.4234], ["P", 0.6334, 0.3606, 0.4279], ["P", 0.8849, 0.1144, 0.4221], ["P", 0.6094, 0.8821, 0.4234], ["P", 0.8668, 0.6347, 0.4205], ["In", 0.9986, 0.2512, 0.3761], ["In", 0.2488, 0.9979, 0.3771], ["In", 0.0039, 0.7576, 0.3775], ["In", 0.2483, 0.4999, 0.3758], ["In", 0.5047, 0.2537, 0.3754], ["In", 0.75, 0.9981, 0.376], ["In", 0.498, 0.7473, 0.3754], ["In", 0.7484, 0.4958, 0.3773], ["P", 0.125, 0.125, 0.329], ["P", 0.375, 0.375, 0.329], ["P", 0.125, 0.625, 0.329], ["P", 0.375, 0.875, 0.329], ["P", 0.625, 0.125, 0.329], ["P", 0.875, 0.375, 0.329], ["P", 0.625, 0.625, 0.329], ["P", 0.875, 0.875, 0.329], ["In", 0.0, 0.0, 0.282], ["In", 0.25, 0.25, 0.282], ["In", 0.0, 0.5, 0.282], ["In", 0.25, 0.75, 0.282], ["In", 0.5, 0.0, 0.282], ["In", 0.75, 0.25, 0.282], ["In", 0.5, 0.5, 0.282], ["In", 0.75, 0.75, 0.282], ["P", 0.125, 0.375, 0.235], ["P", 0.375, 0.125, 0.235], ["P", 0.125, 0.875, 0.235], ["P", 0.375, 0.625, 0.235], ["P", 0.625, 0.375, 0.235], ["P", 0.875, 0.125, 0.235], ["P", 0.625, 0.875, 0.235], ["P", 0.875, 0.625, 0.235], ["In", 0.0, 0.25, 0.188], ["In", 0.25, 0.0, 0.188], ["In", 0.0, 0.75, 0.188], ["In", 0.25, 0.5, 0.188], ["In", 0.5, 0.25, 0.188], ["In", 0.75, 0.0, 0.188], ["In", 0.5, 0.75, 0.188], ["In", 0.75, 0.5, 0.188], ["P", 0.125, 0.125, 0.141], ["P", 0.375, 0.375, 0.141], ["P", 0.125, 0.625, 0.141], ["P", 0.375, 0.875, 0.141], ["P", 0.625, 0.125, 0.141], ["P", 0.875, 0.375, 0.141], ["P", 0.625, 0.625, 0.141], ["P", 0.875, 0.875, 0.141], ["In", 0.9995, 0.9992, 0.0939], ["In", 0.2515, 0.2471, 0.0947], ["In", 0.0024, 0.4993, 0.0953], ["In", 0.2477, 0.7512, 0.0923], ["In", 0.5032, 0.9973, 0.0926], ["In", 0.7489, 0.2505, 0.0922], ["In", 0.5057, 0.4935, 0.0928], ["In", 0.7494, 0.7535, 0.0937], ["P", 0.1366, 0.3833, 0.0493], ["P", 0.3585, 0.1076, 0.0474], ["P", 0.1139, 0.8691, 0.0454], ["P", 0.3775, 0.6201, 0.045], ["P", 0.6292, 0.3742, 0.0419], ["P", 0.88, 0.1268, 0.0452], ["P", 0.6462, 0.8934, 0.0438], ["P", 0.8707, 0.6174, 0.0502], ["In", 0.0092, 0.2597, 0.0036], ["In", 0.2071, 0.0164, 0.9962], ["In", 0.9847, 0.7366, 0.9978], ["In", 0.2764, 0.476, 0.9968], ["In", 0.4848, 0.2404, 0.0071], ["In", 0.7892, 0.0048, 0.985], ["In", 0.5152, 0.7539, 0.0088], ["In", 0.7576, 0.5176, 0.9905], ["Tm", 0.5542, 0.0399, 0.8025], ["O", 0.1508, 0.079, 0.8453], ["O", 0.6789, 0.9215, 0.9306], ["Tm", 0.3132, 0.0087, 0.7312], ["Tm", 0.0128, 0.5846, 0.7294], ["Tm", 0.7326, 0.9282, 0.5489], ["O", 0.1812, 0.9346, 0.9399], ["Tm", 0.2357, 0.5109, 0.6591], ["Tm", 0.1483, 0.7118, 0.8158], ["O", 0.628, 0.6563, 0.7078], ["Tm", 0.2691, 0.9504, 0.8364], ["Tm", 0.7529, 0.2585, 0.8171], ["O", 0.3324, 0.3977, 0.8087], ["O", 0.1673, 0.3382, 0.8691], ["Tm", 0.0423, 0.8734, 0.7301], ["O", 0.5093, 0.8539, 0.7977], ["Tm", 0.5328, 0.5096, 0.676], ["O", 0.7454, 0.071, 0.8156], ["Tm", 0.2811, 0.4971, 0.8668], ["O", 0.4105, 0.8421, 0.9676], ["Tm", 0.0224, 0.3909, 0.8271], ["O", 0.3835, 0.0266, 0.524], ["Tm", 0.4741, 0.7176, 0.8407], ["Tm", 0.0331, 0.7231, 0.636], ["O", 0.1885, 0.9079, 0.6901], ["Tm", 0.1122, 0.0408, 0.6498], ["Tm", 0.3642, 0.195, 0.6519], ["O", 0.3114, 0.6394, 0.8152], ["O", 0.7753, 0.0628, 0.6004], ["O", 0.273, 0.3445, 0.6718], ["O", 0.9388, 0.9638, 0.7758], ["Tm", 0.2592, 0.2221, 0.8257], ["Tm", 0.5144, 0.1167, 0.5604], ["O", 0.4302, 0.882, 0.6999], ["O", 0.5219, 0.585, 0.7963], ["Tm", 0.9888, 0.1044, 0.8198], ["O", 0.1411, 0.174, 0.4968], ["O", 0.7273, 0.198, 0.6983], ["Tm", 0.5324, 0.9281, 0.6397], ["Tm", 0.5187, 0.2304, 0.9007], ["O", 0.6332, 0.6553, 0.883], ["O", 0.9042, 0.4629, 0.8764], ["O", 0.8722, 0.7377, 0.8746], ["O", 0.0094, 0.9096, 0.6164], ["O", 0.0958, 0.532, 0.6145], ["O", 0.8239, 0.3135, 0.6066], ["Tm", 0.3149, 0.8813, 0.5682], ["O", 0.876, 0.2138, 0.768], ["O", 0.109, 0.2558, 0.7867], ["Tm", 0.0246, 0.8769, 0.9094], ["O", 0.3616, 0.2264, 0.5792], ["O", 0.558, 0.0585, 0.872], ["O", 0.9996, 0.3502, 0.6838], ["O", 0.8631, 0.5095, 0.5146], ["Tm", 0.4999, 0.9637, 0.9264], ["O", 0.1748, 0.4845, 0.7348], ["Tm", 0.7461, 0.6757, 0.6524], ["Tm", 0.2789, 0.777, 0.9252], ["O", 0.385, 0.628, 0.902], ["Tm", 0.0247, 0.5383, 0.9214], ["O", 0.6336, 0.081, 0.5033], ["Tm", 0.9403, 0.4488, 0.6291], ["Tm", 0.4363, 0.3877, 0.5688], ["O", 0.5766, 0.2351, 0.7917], ["O", 0.6286, 0.6523, 0.9721], ["O", 0.2091, 0.1362, 0.6972], ["O", 0.3915, 0.8654, 0.8803], ["O", 0.3455, 0.1941, 0.8875], ["O", 0.3794, 0.346, 0.9689], ["Tm", 0.5132, 0.6741, 0.5678], ["O", 0.9157, 0.2468, 0.854], ["O", 0.6947, 0.4322, 0.9365], ["O", 0.1396, 0.5999, 0.4963], ["O", 0.8574, 0.8222, 0.5086], ["O", 0.6519, 0.9794, 0.747], ["O", 0.1402, 0.1706, 0.9728], ["Tm", 0.1452, 0.2998, 0.7196], ["O", 0.8048, 0.8025, 0.5976], ["O", 0.0128, 0.6991, 0.5648], ["O", 0.6934, 0.2377, 0.8802], ["O", 0.5647, 0.9356, 0.5712], ["O", 0.9604, 0.3805, 0.9591], ["O", 0.8924, 0.8641, 0.9626], ["Tm", 0.5424, 0.5391, 0.923], ["O", 0.2012, 0.4702, 0.9368], ["O", 0.2812, 0.0262, 0.6138], ["O", 0.5926, 0.6057, 0.6218], ["O", 0.5533, 0.5064, 0.5338], ["Tm", 0.231, 0.2766, 0.9288], ["O", 0.3355, 0.7249, 0.5299], ["O", 0.3603, 0.0721, 0.7964], ["O", 0.659, 0.7318, 0.5273], ["O", 0.702, 0.4391, 0.815], ["Tm", 0.7379, 0.4091, 0.5536], ["O", 0.158, 0.8155, 0.8681], ["Tm", 0.3452, 0.5319, 0.7588], ["O", 0.6779, 0.8574, 0.6683], ["O", 0.2022, 0.876, 0.7792], ["Tm", 0.6727, 0.2236, 0.6321], ["O", 0.9502, 0.0267, 0.6919], ["Tm", 0.5599, 0.2636, 0.7222], ["Tm", 0.3015, 0.7714, 0.6681], ["Tm", 0.8519, 0.3419, 0.7213], ["Tm", 0.9046, 0.17, 0.5709], ["O", 0.4903, 0.427, 0.7409], ["Tm", 0.0079, 0.8772, 0.5508], ["Tm", 0.8342, 0.3136, 0.915], ["O", 0.5987, 0.2866, 0.569], ["Tm", 0.7806, 0.5793, 0.8519], ["Tm", 0.6784, 0.5551, 0.76], ["O", 0.9206, 0.0301, 0.5272], ["Tm", 0.8699, 0.8256, 0.8139], ["O", 0.8224, 0.2705, 0.5222], ["O", 0.9045, 0.5747, 0.6747], ["O", 0.3728, 0.6018, 0.6921], ["O", 0.7611, 0.6876, 0.7959], ["O", 0.3374, 0.5259, 0.5959], ["Tm", 0.7502, 0.0553, 0.8849], ["O", 0.9154, 0.9681, 0.865], ["O", 0.0739, 0.1579, 0.5959], ["Tm", 0.1918, 0.6174, 0.5636], ["O", 0.0012, 0.7291, 0.7754], ["Tm", 0.7557, 0.7509, 0.9299], ["O", 0.4784, 0.4101, 0.8804], ["O", 0.5309, 0.1069, 0.628], ["O", 0.1086, 0.5577, 0.8532], ["O", 0.3693, 0.3682, 0.5022], ["O", 0.0925, 0.708, 0.9446], ["O", 0.4377, 0.1364, 0.7109], ["O", 0.8266, 0.1333, 0.941], ["Tm", 0.8095, 0.064, 0.7409], ["O", 0.5229, 0.3291, 0.6552], ["O", 0.8042, 0.5461, 0.5986], ["O", 0.8714, 0.6195, 0.9524], ["O", 0.5235, 0.1302, 0.957], ["Tm", 0.2187, 0.1226, 0.5566], ["Tm", 0.8451, 0.9306, 0.6482], ["Tm", 0.5172, 0.403, 0.8134], ["O", 0.1417, 0.6737, 0.6879], ["Tm", 0.5782, 0.8234, 0.7339], ["O", 0.163, 0.9487, 0.5348], ["O", 0.4259, 0.7945, 0.6145], ["O", 0.2041, 0.76, 0.6071], ["Tm", 0.8384, 0.6662, 0.5499], ["O", 0.6994, 0.4314, 0.708], ["O", 0.9255, 0.4599, 0.7692], ["O", 0.92, 0.7928, 0.6859]]}, "definitions": "The barrier for holes is the channel's valence edge less the insulator's, and that for electrons is the insulator's conduction edge less the channel's. By our own rule, the glass's valence edge passes over one filled level for every 20 anions, which in oxides usually puts it 0.2 to 0.7 eV under the highest, and with nitrogen can put it further. Its conduction edge passes over up to as many empty levels that are spread over fewer than ten atoms.", "run_times": ["r²SCAN and HSE06 on the channel's crystal in our DFT code (8 atoms): 28 s on 16 vCPUs (AMD EPYC).", "melt, quench and vibrations of the glass with PET-MAD, 6 runs (100 atoms): 1,040 to 2,305 s each on 4 vCPUs (AMD EPYC, Intel Xeon).", "r²SCAN relaxation of the glass in our DFT code, 6 runs (100 atoms): 101 to 878 s each on 16 vCPUs (AMD EPYC, Intel Xeon).", "levels of the glass in our DFT code, once with HSE06 and twice with dielectric-dependent PBE0, 6 runs (100 atoms): 205 to 472 s each on 16 vCPUs (AMD EPYC, Intel Xeon).", "melt and quench of the insulator on the channel with PET-MAD, 10 runs (235 atoms): 949 to 1,345 s each on 16 vCPUs (AMD EPYC, Intel Xeon).", "r²SCAN relaxation of the stack in our DFT code, 10 runs (235 atoms): 316 to 780 s each on 16 vCPUs (AMD EPYC, Intel Xeon)."]}